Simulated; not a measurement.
{"formula": "Gd(IO3)3", "space_group": "P2_1/c", "property": "electric field gradients and quadrupole couplings", "method": {"name": "r²SCAN", "program": "dft", "known_error": "In our tests on 74 crystals, none a known magnet or with a U, 83 quadrupole couplings lay typically 10% from the measured ones, but small ones can be far off, and in four salts with nearly degenerate d orbitals Fe's Mössbauer splittings were mostly 1.6 to 3 times too large."}, "notes": ["The gradients are for atoms at rest. Vzz is the tensor's principal value of largest size. A coupling is the size of eQVzz/h, for the isotope's tabulated quadrupole moment Q (Stone, IAEA, INDC(NDS)-0833, 2021). A site's number counts its element's sites in the structure's order.", "Spin–orbit coupling is left out, which can move the gradients at and beside Gd and I. In our tests it moved some heavy elements' by next to nothing, and Bi's in Bi₂Se₃ by over half.", "The gradient at Gd is less sure than the known error says: in our tests on three metals, Gd's was 0.4 to 1.6 times the measured one.", "The gradients are those of the magnetic state, whose order, uneven filling of the orbitals or slight distortion can give a site a gradient or an asymmetry that the structure's symmetry forbids. Where it makes a site's atoms differ, the largest is given. An NQR line leaves out the hyperfine field of that order, which would split it.", "The remaining notes are on the crystal's structure and ground state.", "The gap in r²SCAN is typically 20 to 30% too narrow, by our tests.", "r²SCAN can choose the wrong magnetic order, or give one to a crystal that really has none."], "caution": "The crystal's structure or ground state is in some doubt; see the notes after the results.", "values": {"sites": {"Gd": {"Vzz_1e21_V_per_m2": 11.4, "asymmetry": 0.59, "isotope": "155Gd", "quadrupole_coupling_size_MHz": 349, "highest_NQR_line_MHz": 184}, "I1": {"Vzz_1e21_V_per_m2": -55.7, "asymmetry": 0.11, "Vzz_axis": "at 54° to its shortest bond (to O)", "isotope": "127I", "quadrupole_coupling_size_MHz": 926, "highest_NQR_line_MHz": 277}, "I2": {"Vzz_1e21_V_per_m2": -57.8, "asymmetry": 0.19, "Vzz_axis": "at 56° to its shortest bond (to O)", "isotope": "127I", "quadrupole_coupling_size_MHz": 961, "highest_NQR_line_MHz": 286}, "I3": {"Vzz_1e21_V_per_m2": -53.8, "asymmetry": 0.08, "Vzz_axis": "at 58° to its shortest bond (to O)", "isotope": "127I", "quadrupole_coupling_size_MHz": 895, "highest_NQR_line_MHz": 268}, "O1": {"Vzz_1e21_V_per_m2": 13.6, "asymmetry": 0.1, "isotope": "17O", "quadrupole_coupling_size_MHz": 8.4, "highest_NQR_line_MHz": 2.52}, "O2": {"Vzz_1e21_V_per_m2": 13.4, "asymmetry": 0.27, "isotope": "17O", "quadrupole_coupling_size_MHz": 8.29, "highest_NQR_line_MHz": 2.45}, "O3": {"Vzz_1e21_V_per_m2": 15.0, "asymmetry": 0.12, "isotope": "17O", "quadrupole_coupling_size_MHz": 9.27, "highest_NQR_line_MHz": 2.77}, "O4": {"Vzz_1e21_V_per_m2": 13.6, "asymmetry": 0.24, "isotope": "17O", "quadrupole_coupling_size_MHz": 8.41, "highest_NQR_line_MHz": 2.5}, "O5": {"Vzz_1e21_V_per_m2": 14.5, "asymmetry": 0.19, "isotope": "17O", "quadrupole_coupling_size_MHz": 8.96, "highest_NQR_line_MHz": 2.67}, "O6": {"Vzz_1e21_V_per_m2": 14.7, "asymmetry": 0.01, "isotope": "17O", "quadrupole_coupling_size_MHz": 9.08, "highest_NQR_line_MHz": 2.73}, "O7": {"Vzz_1e21_V_per_m2": 14.2, "asymmetry": 0.45, "isotope": "17O", "quadrupole_coupling_size_MHz": 8.77, "highest_NQR_line_MHz": 2.54}, "O8": {"Vzz_1e21_V_per_m2": 14.3, "asymmetry": 0.08, "isotope": "17O", "quadrupole_coupling_size_MHz": 8.86, "highest_NQR_line_MHz": 2.65}, "O9": {"Vzz_1e21_V_per_m2": 14.3, "asymmetry": 0.04, "isotope": "17O", "quadrupole_coupling_size_MHz": 8.86, "highest_NQR_line_MHz": 2.66}}}, "structure": {"cell": {"a": 8.782, "b": 6.007, "c": 16.628, "beta": 114.61}, "sites": [["Gd", "4e", 0.1444, 0.2174, 0.102], ["I", "4e", 0.0744, 0.1858, 0.3545], ["I", "4e", 0.3574, 0.6458, 0.5216], ["I", "4e", 0.4182, 0.5964, 0.8012], ["O", "4e", 0.0579, 0.0565, 0.6924], ["O", "4e", 0.0923, 0.6081, 0.6697], ["O", "4e", 0.112, 0.1144, 0.4669], ["O", "4e", 0.1307, 0.6165, 0.4896], ["O", "4e", 0.3409, 0.588, 0.8869], ["O", "4e", 0.3429, 0.1771, 0.2557], ["O", "4e", 0.3552, 0.0733, 0.9435], ["O", "4e", 0.3653, 0.0087, 0.6352], ["O", "4e", 0.3973, 0.027, 0.1186]], "relaxed_in": "r²SCAN", "starting_structure": "a calculated one from the Materials Project"}, "ground_state": {"method": "r²SCAN", "program": "dft", "energy_above_hull_meV_per_atom": 0, "magnetic_order": "ferromagnetic", "kind_of_order_is_decided_in_this_method": false}, "notes_on_the_results": {"notes": ["By Löwdin's projections, I1's p orbital along the axis of Vzz holds 1.15 electrons, and the two across it 0.83 each on average; I2's p orbital along the axis of Vzz holds 1.14 electrons, and the two across it 0.83 each on average; I3's p orbital along the axis of Vzz holds 1.17 electrons, and the two across it 0.84 each on average. These counts move charge from anions to cations, so they compare only between sites with like neighbours, and to about 0.03 electron. In our tests such counts followed large changes of a gradient, but not always those of about 10%.", "The remaining notes are on the crystal's structure and ground state.", "The magnetic order is undecided, since the lowest states are too close to rank with confidence."]}, "run_times": {"this_property": ["r²SCAN single point with electric field gradients (52 atoms, 48 k-points, spin-polarised): 4.5 min on 16 vCPUs (Intel Xeon).", "r²SCAN single point (52 atoms, 48 k-points, spin-polarised): 5.5 min on 16 vCPUs (Intel Xeon).", "Together these used 2.7 vCPU-hours."]}}